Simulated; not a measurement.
{"formula": "Ce5Tl3", "space_group": "I4/mcm", "property": "surface energy and work function", "of": {"face": "(1 0 1)", "termination": "Ce, with Tl at 0.41 Å beneath it as cut"}, "method": {"name": "r²SCAN on a slab", "program": "dft", "known_error": "In our r²SCAN tests on four faces of Fe and Ni, work functions were 0.25 to 1.0 eV too low, and Fe's mean surface energy matched measurement; other magnets' are untested."}, "notes": ["The slab was started in the crystal's magnetic order, and no other was tried at the face.", "Its f electrons can settle in other orbitals than the crystal's, which isn't checked directly. In our tests that moved a metal's surface energy by about 0.1 J/m², and made an oxide's far too high.", "The surface stress is rough: in our test on one face of a metal, it went from 0.8 to 1.9 N/m with the mesh and the thickness.", "The moments are sizes, for each element's outermost atoms, however deep those lie. Each is within a sphere whose radius is about 0.4 of its atom's shortest bond, so a change in that bond at the face changes the value by that alone.", "The cut breaks 17.7 Ce–Tl (3.27 to 3.56 Å), 14.4 Ce–Ce (3.08 to 4.02 Å) and 1.1 Tl–Tl (3.08 Å) bonds per nm², for the two new faces together.", "The slab is bare and stoichiometric. A learned potential (PET-OMat) chose its cut and starting positions, from which r²SCAN relaxed it, with its middle held. A reconstruction may have been missed, and no other thickness was tried.", "The values leave out spin–orbit coupling.", "The remaining notes are on the crystal's structure and ground state.", "r²SCAN leaves the 4f electron of trivalent Ce at the Fermi level, which can make an insulator a metal. A partly filled 4f shell has several states in r²SCAN, and a calculation can end in one that is up to 0.1 eV per atom above the lowest.", "r²SCAN can give a metal moments that are too large, or that the real one lacks, and can choose the wrong order."], "caution": "Some of these results are doubtful; see the notes after them.", "values": {"surface_energy_J_per_m2": 0.83, "work_function_eV": 3.12, "tensile_surface_stress_averaged_over_directions_N_per_m": 0.4, "outer_atoms_move_out_from_slab_middle_A": {"Ce": -0.34}, "moment_within_spheres_of_topmost_atoms_μB": {"Ce": 1.32}, "their_moment_within_spheres_in_the_crystal_μB": {"Ce": 1.15}}, "structure": {"cell": {"a": 12.742, "c": 6.167}, "sites": [["Ce", "4b", 0, 0.5, 0.25], ["Ce", "16k", 0.0866, 0.222, 0], ["Tl", "4a", 0, 0, 0.25], ["Tl", "8h", 0.1598, 0.6598, 0]], "relaxed_in": "r²SCAN", "starting_structure": "a calculated one from the Open Quantum Materials Database", "slab": {"atoms": 32, "thickness_A": 11.1, "surface_cell": {"a": 9.52, "b": 9.52, "gamma": 84.0}}}, "ground_state": {"method": "r²SCAN", "program": "dft", "energy_above_hull_meV_per_atom": 0, "magnetic_order": "ferromagnetic"}, "notes_on_the_results": {"notes": ["Those differ slightly, which adds to the error of any difference between the runs, and can by itself fail a check.", "Another cut of this face gives 0.86 J/m², as the mean of its two sides.", "The remaining notes are on the crystal's structure and ground state.", "Learned potentials relaxed some other structures of this formula and put them higher, and DFT didn't calculate them, so one may still be lower."]}, "run_times": {"this_property": ["The learned potential PET-OMat, first guess at the structure, which DFT may not use (16 atoms): 12 s on 4 vCPUs (AMD EPYC).", "The learned potential PET-OMat, screening and relaxations of candidate slabs, 4 runs (at most 96 atoms): from 1.7 min (1 face) to 12 min (12 faces) on 16 vCPUs (AMD EPYC), summing to 21 min.", "r²SCAN relaxation in a fixed cell, 5 runs (spin-polarised, cell with vacuum): from 22 min (32 atoms, 16 k-points, 23 steps) to 64 min (64 atoms, 12 k-points, 13 steps) on 16 vCPUs, summing to 3.2 h.", "r²SCAN single point, 8 runs (spin-polarised): from 8.7 min (16 atoms, 480 k-points) to 54 min (32 atoms, 36 k-points, cell with vacuum) on 16 vCPUs, summing to 2.7 h.", "r²SCAN single point (16 atoms, 432 k-points, spin-polarised): 21 min on 16 vCPUs (Intel Xeon).", "Together these used 106 vCPU-hours.", "These runs were for 5 cuts of its faces together."]}}